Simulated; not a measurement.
{"formula": "C36H34N4O4", "space_group": "P-1", "property": "spin–orbit splittings at the band edges", "method": {"name": "r²SCAN with spin–orbit coupling", "program": "dft", "known_error": "In our tests on 11 semiconductors with no atom heavier than tellurium, r²SCAN's split-off energies were typically 5% under the measured ones (in Carrier and Wei, arXiv:cond-mat/0403409), while its gaps are usually too narrow, and its spin splittings have had only one test against measurement (Sakano et al., arXiv:1205.3005)."}, "notes": ["The bands, and so the gap, were made self-consistent with spin–orbit coupling, with no atom moved.", "The crystal has an inversion, which with time reversal keeps every level twofold, so no band's spins are split.", "Coordinates of k are in the reciprocal axes of the conventional cell."], "caution": "The crystal's structure or ground state is in some doubt; see the notes after the results.", "values": {"r²SCAN_gap_without_the_coupling_eV": 1.41, "r²SCAN_gap_with_the_coupling_eV": 1.41, "valence_top_at": "zone-boundary point k = (0.5, 0.5, 0.5)", "conduction_bottom_at": "zone-boundary point k = (0, 0.5, 0.5)", "valence_spin_splitting_meV": 0, "valence_spin_splitting_coefficient_α_eV_Å": 0, "conduction_spin_splitting_meV": 0, "conduction_spin_splitting_coefficient_α_eV_Å": 0}, "structure": {"cell": {"a": 7.586, "b": 10.197, "c": 11.086, "alpha": 62.38, "beta": 87.94, "gamma": 68.61}, "sites": [["C", "2i", 0.0266, 0.4532, 0.1817], ["C", "2i", 0.0469, 0.0328, 0.1011], ["C", "2i", 0.0623, 0.2774, 0.2586], ["C", "2i", 0.078, 0.8451, 0.0204], ["C", "2i", 0.0878, 0.0724, 0.2059], ["C", "2i", 0.1297, 0.8723, 0.1234], ["C", "2i", 0.1743, 0.1384, 0.6214], ["C", "2i", 0.1853, 0.2306, 0.679], ["C", "2i", 0.3063, 0.9786, 0.6732], ["C", "2i", 0.3277, 0.1672, 0.7895], ["C", "2i", 0.3603, 0.5917, 0.2738], ["C", "2i", 0.3798, 0.4675, 0.4071], ["C", "2i", 0.4119, 0.7311, 0.6518], ["C", "2i", 0.43, 0.607, 0.7852], ["C", "2i", 0.4587, 0.5521, 0.1781], ["C", "2i", 0.4485, 0.9146, 0.7853], ["C", "2i", 0.4584, 0.0087, 0.8415], ["C", "2i", 0.4921, 0.3088, 0.444], ["H", "2i", 0.0493, 0.4915, 0.2548], ["H", "2i", 0.0392, 0.7478, 0.6703], ["H", "2i", 0.0611, 0.188, 0.5369], ["H", "2i", 0.1264, 0.475, 0.1087], ["H", "2i", 0.0803, 0.3534, 0.6371], ["H", "2i", 0.1194, 0.4732, 0.8748], ["H", "2i", 0.1342, 0.7242, 0.035], ["H", "2i", 0.2081, 0.2038, 0.316], ["H", "2i", 0.2463, 0.7769, 0.3212], ["H", "2i", 0.2316, 0.957, 0.5095], ["H", "2i", 0.305, 0.4961, 0.4825], ["H", "2i", 0.3373, 0.2403, 0.8333], ["H", "2i", 0.3509, 0.6355, 0.8593], ["H", "2i", 0.4276, 0.0424, 0.0738], ["H", "2i", 0.4519, 0.647, 0.0758], ["H", "2i", 0.4468, 0.208, 0.1732], ["H", "2i", 0.4965, 0.786, 0.4527], ["O", "2i", 0.0365, 0.2305, 0.1577], ["O", "2i", 0.1612, 0.9736, 0.3261], ["N", "2i", 0.2509, 0.7496, 0.2438], ["N", "2i", 0.2918, 0.8918, 0.6105]], "relaxed_in": "r²SCAN+rVV10", "starting_structure": "a measured one from the Crystallography Open Database"}, "ground_state": {"method": "r²SCAN+rVV10", "program": "dft", "energy_above_hull_meV_per_atom": 173, "magnetic_order": "none"}, "notes_on_the_results": {"notes": ["Without the coupling, neither edge is a threefold level that lies clear of the other bands, so no split-off energy is given.", "The remaining notes are on the crystal's structure and ground state.", "Its volume ends 7% smaller than in the measured structure from which it began. The calculation leaves out thermal and zero-point expansion.", "In our tests on crystals of molecules, so narrow a gap in r²SCAN+rVV10 was typically 25 to 40% narrower than HSE06's, which may itself be too narrow."]}, "run_times": {"this_property": ["r²SCAN single point, 2 runs (78 atoms): 26 s (18 k-points) and 43 s (64 k-points) on 16 vCPUs (Intel Xeon).", "r²SCAN single point with band energies, 3 runs (78 atoms, 18 k-points): from 19 s (bands at 15 k-points) to 46 s (bands at 64 k-points) on 16 vCPUs (Intel Xeon), summing to 1.7 min.", "r²SCAN+SOC single point with band energies (78 atoms, 18 k-points, with a search for the band edges over many further k-points): 57 s on 16 vCPUs (Intel Xeon).", "Together these used 61 vCPU-minutes."]}}